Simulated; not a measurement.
{"film": "amorphous In–Ga oxide (In:Ga = 3:1)", "atoms_in_a_cell": {"In": 54, "Ga": 18, "O": 108}, "method": "Plane-wave PAW calculations in our DFT code, on periodic amorphous cells of about 72 metal atoms, which a learned potential quenched and r²SCAN relaxed. The other methods are single points there, and the nuclei are at rest. DD-PBE0 has 1/ε∞ of exact exchange, and HISS is a double range-separated hybrid. DD-RSH-CAM has Thomas and Fermi's range here, counting the d shells, which isn't fitted to ε(q) as the published method's is. In the gaps that share is 0.255 and that range 1.28 Å⁻¹, while for ε∞ DD-PBE0's share is 1.11 over r²SCAN's ε∞ of the cell. The structures are from the one k-point (¼, ¼, ¼), and the levels and masses from a 2×2×2 mesh that includes Γ. Permittivities are by perturbation theory, with the field on a shifted 2×2×2 mesh. The middle of the smooth cutoff is at 540 eV, or 510 in the hybrids and 570 in TASK, and the ageing's trials were at 330.", "film's_making": "The film is modelled by 8 cubic, periodic and stoichiometric cells of 180 atoms, with no surface and no hydrogen of their own. A learned potential cooled each from a melt, at 10 K/ps from 1,900 to 700 K, at no pressure. r²SCAN relaxed the cells to zero pressure, though a cube keeps a shear stress of about 1 GPa, and aged them: it put a vacancy (neutral, and +2) or a proton at each O, or a hydride beside each metal atom, relaxed, undid that and relaxed again, and kept any form that was over 0.04 eV lower with no O–O or metal–metal bond. A wider search can still find lower ones. A sputtered or ALD film isn't made so, and its structure may differ.", "definitions": "The gap is from the highest filled level to the lowest empty one. The former is a localised tail state, so it isn't a Tauc gap. An edge's zero is the electrostatic potential within 0.5 Å of the O nuclei, less the free atom's, as a mean. It depends on the PAW datasets, so only changes between films in one method mean anything. Those aren't band offsets, since the zero moves with O's neighbours, as a core level does. The mass is the mean of three at the conduction band's minimum, with no carriers. The ions' part is harmonic and at fixed strain, and one soft mode can raise it greatly, so a film's is its cells' median. A metal atom is bonded to each O within 2.65 Å for In, 2.4 for Ga and 2.5 for Zn. The number of atoms that a state is spread over is the inverse of the sum of their shares' squares. Bragg strength is the mean of the three largest |⟨exp(ik·r)⟩|², and crystal-like atoms are counted by Steinhardt's q₆, each for the more ordered of the cations and the anions. A cell that passed 0.35 or 25% was dropped.", "known_errors": "In one cell of InGaZnO₄, Γ alone gave gaps within 0.05 eV (1.1%) of this mesh's in r²SCAN, TASK, HSE06, PBE0, DD-RSH-CAM and G₀W₀, and finer meshes raised r²SCAN's ε∞ by 0.4%. G₀W₀'s gap there, at Γ, was 21% wider from HSE06 than from r²SCAN. Before any ageing, eight cells of InGaZnO₄ that were three times as large had mean gaps at Γ 11 ± 4% narrower in r²SCAN and 7 ± 2% in HSE06 than eight of this size (with standard errors). So the gap isn't converged in size, probably since a larger cell holds a deeper tail state. In r²SCAN those cells were 1.3 ± 0.8% denser, and their mean bonds 0.1 to 0.2% longer. For ten cells drawn at random across the films, r²SCAN in VASP (at 600 eV, with its own PAW datasets) gave gaps at Γ 1.2 to 2.7% narrower than our DFT code's, and pressures of 0.8 to 1.1 GPa, which our DFT code's stiffnesses turn into 0.8 to 1.2% more volume. With harder datasets, at 750 eV and Γ alone, one of them had −0.6 GPa.", "lab_check": "Against measured films, r²SCAN's densities of InGaZnO₄, In₂O₃ and Ga₂O₃ were 2.3% off and the peaks of six bond lengths 0.9% (root mean squares), within our bars of 5 and 2%. Ten measured gaps, of eight compositions from In:Ga:Zn 1:0:1 to Ga₂O₃, were compared with the nearest of ours. On average HSE06's were 21% too narrow, which misses our bar of 15%, r²SCAN's 56%, TASK's 25% and those of G₀W₀ on r²SCAN 6%, while HISS's were 8% too wide, DD-PBE0's 9% and DD-RSH-CAM's 34%. A measured gap is an extrapolated onset, which leaves out the tail states that set these. HSE06's changes with composition were off by 18% of the measured changes (0.14 eV), within our bar of 50%. With no bar set, for InGaZnO₄ and Ga₂O₃ the root of DD-PBE0's ε∞ was 3 to 5% under the refractive index at 620 to 980 nm, and that ε∞ with the ions' part was 1 and 10% over the static permittivity. The masses and edges weren't checked.", "cell": 8, "structure_in_r²SCAN": {"cube's_side_Å": 13.2457, "positions_Å": ["In 3.633 8.279 0.061", "In 1.117 9.899 3.661", "In 5.306 13.137 1.675", "In 9.500 7.238 6.271", "In 0.604 10.869 10.252", "In 0.434 2.118 5.419", "In 3.501 3.850 10.336", "In 1.968 9.504 6.747", "In 2.993 1.986 7.619", "In 6.882 0.169 6.797", "In 8.507 0.985 9.835", "In 9.723 0.405 1.193", "In 11.930 12.651 3.208", "In 8.790 10.701 6.356", "In 0.964 0.619 10.310", "In 11.498 5.703 9.045", "In 9.822 3.047 12.314", "In 8.111 5.200 1.078", "In 3.013 4.394 5.163", "In 7.527 5.259 4.190", "In 10.369 3.011 3.210", "In 10.445 0.860 5.919", "In 7.008 8.404 3.937", "In 2.145 12.558 1.978", "In 12.861 1.718 0.688", "In 6.513 11.452 9.559", "In 5.916 6.696 11.088", "In 2.901 2.056 12.894", "In 11.475 4.285 6.107", "In 6.108 3.111 12.252", "In 13.075 11.350 0.262", "In 11.217 2.355 8.825", "In 0.232 3.441 11.213", "In 5.700 2.184 4.720", "In 2.872 2.304 2.690", "In 3.393 12.661 5.085", "In 5.213 10.019 6.799", "In 9.359 10.140 1.791", "In 0.052 7.067 5.461", "In 12.227 8.205 1.710", "In 0.065 12.479 6.634", "In 3.655 6.527 8.164", "In 3.651 11.790 12.310", "In 3.974 7.449 5.089", "In 4.817 4.934 2.066", "In 2.068 6.819 2.569", "In 8.652 3.348 7.054", "In 9.799 6.739 12.018", "In 0.151 7.460 11.610", "In 12.061 5.005 0.583", "In 7.560 12.180 3.692", "In 8.651 8.399 9.272", "In 11.965 8.674 8.331", "In 3.080 11.898 8.683", "Ga 6.747 6.462 6.919", "Ga 11.158 13.069 11.306", "Ga 8.644 10.706 11.570", "Ga 0.184 4.369 3.139", "Ga 10.711 11.624 8.585", "Ga 5.180 1.111 9.878", "Ga 4.472 10.165 3.100", "Ga 2.000 5.484 13.103", "Ga 7.239 2.326 1.970", "Ga 6.459 13.159 12.188", "Ga 7.189 8.482 0.353", "Ga 11.189 9.491 12.110", "Ga 0.947 4.522 8.074", "Ga 5.780 3.614 7.713", "Ga 3.707 9.240 10.007", "Ga 10.992 9.455 4.279", "Ga 10.313 6.529 3.399", "Ga 8.393 4.628 10.134", "O 10.613 11.047 3.492", "O 0.947 12.517 8.533", "O 7.841 12.338 11.218", "O 0.853 10.905 5.611", "O 7.514 9.796 10.363", "O 11.824 6.203 2.324", "O 5.118 12.669 10.820", "O 9.602 2.732 10.227", "O 7.949 4.101 11.899", "O 10.333 7.371 8.192", "O 0.037 5.417 12.172", "O 8.558 12.088 1.823", "O 11.448 10.044 0.737", "O 5.608 11.843 0.016", "O 12.872 12.361 11.578", "O 6.615 6.070 2.458", "O 3.456 11.197 6.632", "O 1.036 8.493 1.891", "O 0.294 11.506 2.517", "O 6.482 3.815 1.014", "O 8.662 7.139 4.326", "O 3.913 8.411 7.092", "O 10.409 4.277 7.884", "O 3.548 9.739 11.749", "O 2.058 7.219 12.323", "O 12.929 5.543 7.116", "O 10.385 0.880 3.262", "O 10.255 13.000 9.683", "O 9.049 2.449 1.386", "O 8.535 9.707 13.097", "O 9.402 10.359 8.322", "O 4.362 7.533 9.866", "O 10.079 8.527 10.912", "O 6.515 1.224 0.377", "O 9.843 2.904 5.305", "O 10.118 5.320 10.541", "O 7.465 3.858 8.739", "O 6.785 1.528 10.985", "O 1.898 11.337 0.302", "O 7.905 10.248 4.549", "O 13.073 9.593 11.740", "O 7.751 6.561 10.141", "O 9.409 1.476 7.760", "O 1.000 5.124 1.477", "O 12.191 3.338 1.980", "O 2.117 9.812 9.058", "O 2.376 5.162 9.077", "O 11.174 12.310 6.923", "O 3.525 0.239 0.503", "O 0.868 5.835 4.072", "O 11.870 13.131 1.058", "O 10.322 8.413 2.766", "O 12.305 3.531 4.426", "O 5.304 0.234 5.482", "O 1.188 1.213 1.943", "O 11.922 3.105 12.627", "O 4.743 10.451 9.005", "O 2.911 11.140 3.536", "O 10.433 11.175 11.659", "O 8.534 12.820 5.569", "O 6.670 0.866 3.045", "O 4.079 0.404 8.438", "O 10.314 9.203 5.941", "O 3.467 6.188 0.916", "O 5.654 11.541 2.998", "O 11.619 7.598 12.916", "O 0.986 1.621 12.269", "O 5.120 9.288 4.673", "O 5.117 4.823 11.343", "O 12.842 4.039 9.327", "O 6.058 6.795 5.208", "O 3.602 0.439 3.216", "O 11.100 6.285 5.163", "O 3.669 3.302 1.087", "O 12.274 1.414 10.338", "O 1.956 0.671 6.083", "O 10.017 4.987 0.107", "O 0.250 8.369 7.030", "O 12.538 0.353 4.963", "O 1.590 3.393 6.759", "O 7.677 7.997 7.349", "O 12.630 8.684 4.071", "O 7.410 9.082 2.059", "O 12.173 10.570 9.013", "O 4.389 3.430 3.682", "O 6.824 11.184 7.271", "O 2.294 12.207 10.694", "O 10.022 0.855 12.405", "O 8.120 5.324 6.282", "O 2.833 6.083 6.322", "O 3.946 8.816 2.034", "O 6.812 2.393 6.578", "O 12.108 2.137 6.915", "O 6.823 0.207 8.816", "O 5.483 5.505 7.800", "O 8.111 6.931 13.193", "O 7.217 3.276 3.688", "O 12.714 7.274 9.697", "O 4.340 3.174 6.368", "O 2.091 8.405 4.811", "O 4.323 2.112 11.422", "O 2.216 4.013 11.998", "O 4.763 2.804 8.982", "O 1.585 3.257 3.978", "O 1.949 2.343 9.532", "O 5.662 8.004 12.694", "O 9.364 4.946 2.943", "O 3.652 5.957 3.642"], "greatest_shear_stress_from_being_held_cubic_GPa": 0.7}, "network_in_r²SCAN": {"percent_of_atoms_by_their_number_of_bonds": {"In": {"4": 4, "5": 33, "6": 61, "7": 2}, "Ga": {"4": 44, "5": 50, "6": 6}, "O": {"2": 1, "3": 41, "4": 58}}, "bonds'_quartiles_Å": {"In–O": [2.119, 2.167, 2.227], "Ga–O": [1.854, 1.901, 1.962]}, "percent_of_linked_polyhedra_that_share": {"a corner": 69, "an edge": 30, "a face": 1}, "radius_of_a_cell's_widest_void_to_the_nuclei_Å": 2.4, "Bragg_strength": 0.25, "percent_of_crystal-like_atoms": 2, "mean_Bader_charges_e": {"In": 1.95, "Ga": 1.95, "O": -1.3}}, "edge_states_in_HSE06": {"highest_filled": {"atoms_that_it_is_spread_over": 4, "percent_on": {"In": 4, "Ga": 2, "O": 94}}, "lowest_empty": {"atoms_that_it_is_spread_over": 161, "percent_on": {"In": 40, "Ga": 8, "O": 53}}}, "warnings_on_these_values": ["permittivities: soft_polar_mode"], "values": {"gap, in eV": {"r²SCAN": 1.32, "TASK": 2.26, "HSE06": 2.29, "HISS": 3.22, "DD-PBE0": 3.03, "DD-RSH-CAM": 3.72, "G₀W₀ on r²SCAN": 2.55}, "valence edge against a reference at the O atoms, in eV": {"r²SCAN": -10.46, "TASK": -11.0, "HSE06": -11.17, "HISS": -12.2, "DD-PBE0": -11.62, "DD-RSH-CAM": -12.33}, "conduction edge against a reference at the O atoms, in eV": {"r²SCAN": -9.14, "TASK": -8.74, "HSE06": -8.88, "HISS": -8.98, "DD-PBE0": -8.59, "DD-RSH-CAM": -8.61}, "electron's effective mass, in m₀": {"r²SCAN": 0.206, "TASK": 0.256, "HSE06": 0.227}, "optical permittivity ε∞": {"r²SCAN": 4.31, "DD-PBE0": 3.94}, "ions' part of the static permittivity": {"r²SCAN": 11.1}, "density, in g/cm³": {"r²SCAN": 6.56}, "mean In–O bond, in Å": {"r²SCAN": 2.184}, "mean Ga–O bond, in Å": {"r²SCAN": 1.921}, "mean number of bonds of In": {"r²SCAN": 5.61}, "mean number of bonds of Ga": {"r²SCAN": 4.61}, "mean number of bonds of O": {"r²SCAN": 3.57}}, "ageing_in_r²SCAN": {"trials": 426, "of_which_lowered_the_cell": 2, "lower_forms_taken": 2, "each_cell's_fall_in_energy_eV": [0.29], "like_trials_afterwards_at_random_sites": 24, "falls_of_over_0.04_eV_in_those": []}, "note_on_the_runs": "A run of the ageing, or of its test, holds dozens to hundreds of relaxations, of which only the longest gives the steps and atoms below. A figure in a warning there is one run's.", "run_times": ["anneals by molecular dynamics, and relaxations with a learned potential, and not DFT, 7 runs (180 atoms): 164 to 1,114 s each on one shared H100.", "r²SCAN relaxation of the atoms and the volume, in our DFT code (180 atoms): 59 s on 16 vCPUs (AMD EPYC).", "r²SCAN relaxations that age the cell, in our DFT code, 2 runs (179 to 181 atoms): 292 to 1,218 s each on one H200.", "r²SCAN relaxation of the atoms and the volume, in our DFT code (180 atoms): 9 s on one H200.", "permittivities by perturbation theory, in r²SCAN and then DD-PBE0, in our DFT code (180 atoms): 194 s on one H200.", "single points in r²SCAN, TASK, HSE06, HISS, DD-PBE0, DD-RSH-CAM, with the search for lower states, in our DFT code (180 atoms): 211 s on one H200.", "G₀W₀ on r²SCAN, in our DFT code (180 atoms): 42 s on one H200.", "effective masses by perturbation theory, in r²SCAN, TASK and HSE06, in our DFT code (180 atoms): 26 s on one H200.", "r²SCAN relaxations that test the cell's ageing, in our DFT code (179 atoms): 100 s on one H200."]}